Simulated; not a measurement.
{"formula": "NiGaCrO4", "space_group": "Imma", "property": "altermagnetism and spin splitting", "method": {"name": "r²SCAN+U (U = 2.4 eV on Ni and 1 eV on Cr)", "program": "dft", "known_error": "Its classing of a given order agreed with a second analysis for all 137 antiferromagnets in our tests, so it is as sure as the calculated order and structure."}, "notes": ["These values belong to the calculated collinear order, which may well not be the real one, and another order would have others.", "In the calculated order, spins are parallel out to 2.90 Å, and opposed in half of the Cr–Ni pairs at 2.93 Å and in all of the Cr–Cr pairs at 2.93 Å. The real crystal's pattern can be another.", "The remaining notes are on the crystal's structure and ground state.", "In our tests on oxides, the gap in r²SCAN with a U missed measured ones by 0.5 eV on average, and was about as often too wide as too narrow.", "r²SCAN+U can choose the wrong magnetic order, or give one to a crystal that really has none."], "caution": "The crystal's structure or ground state is in some doubt; see the notes after the results.", "values": {"is_altermagnet": false, "largest_spin_moment_within_a_sphere_μB": 2.43, "best_other_order_less_best_altermagnet_meV_per_magnetic_atom": -6.6}, "structure": {"cell": {"a": 5.81, "b": 5.868, "c": 8.302}, "sites": [["Ni", "4c", 0.25, 0.25, 0.25], ["Ga", "4e", 0, 0.25, 0.6323], ["Cr", "4a", 0, 0, 0], ["O", "8h", 0, 0.0069, 0.2386], ["O", "8i", 0.2362, 0.25, -0.0003]], "relaxed_in": "r²SCAN+U (U = 2.4 eV on Ni and 1 eV on Cr)", "starting_structure": "a calculated one from the Alexandria database"}, "ground_state": {"method": "r²SCAN+U", "program": "dft", "energy_above_hull_meV_per_atom": 5, "magnetic_order": "antiferromagnetic"}, "notes_on_the_results": {"notes": ["It isn't an altermagnet, since a translation takes one spin's atoms to the other's, which makes the two spins' bands the same at every k-point. Of the orders that were searched, the best altermagnet lies 6.6 meV per Ni or Cr atom higher. That compares the best order of each sort on the structure and k-points of the search's rougher runs, and so leaves out what each gains by relaxing.", "The remaining notes are on the crystal's structure and ground state.", "The crystal lies 5 meV per atom above another structure of this formula, one from OQMD in space group P4_122."]}}